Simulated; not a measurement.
{"formula": "FrGdMo2O8", "space_group": "P2/c", "property": "effective masses", "method": {"name": "r²SCAN+U without spin–orbit coupling or phonons, as the bare bands' conductivity masses, averaged over each edge's carriers at 300 K", "program": "The DFT code and BoltzTraP2 26.3.1"}, "notes": ["A carrier's mass is the harmonic mean over directions.", "The distance to the next band is the least at one k-point, among the states within 0.1 eV of the edge.", "The moments are held in their order, which a real crystal may have lost at 300 K. Another order, even of nearly the same energy, can halve or double a heavy mass.", "These masses can depend strongly on the U, and with the same U two codes differed by a quarter in one of our tests. Real carriers in such a crystal may hop as small polarons, which are left out.", "Coordinates of k are in the reciprocal axes of the conventional cell.", "The remaining notes are on the crystal's structure and ground state.", "Nearly all the compounds of Fr from which the hull is built are copies of like elements' compounds, so a missing competing phase is likelier than usual.", "In our tests on oxides, the gap in r²SCAN with a U missed measured ones by 0.5 eV on average, and was about as often too wide as too narrow.", "r²SCAN+U can choose the wrong magnetic order, or give one to a crystal that really has none."], "caution": "Some of these results are doubtful; see the notes after them.", "structure": {"cell": {"a": 9.801, "b": 5.079, "c": 8.128, "beta": 92.39}, "sites": [["Fr", "2e", 0, 0.0503, 0.25], ["Gd", "2f", 0.5, 0.9989, 0.25], ["Mo", "4g", 0.3072, 0.4779, 0.4901], ["O", "4g", 0.145, 0.3912, 0.9799], ["O", "4g", 0.3174, 0.2622, 0.3186], ["O", "4g", 0.3173, 0.2662, 0.6643], ["O", "4g", 0.4323, 0.2528, 0.9967]], "relaxed_in": "r²SCAN+U (U = 2.7 eV on Mo)", "starting_structure": "a guess, made by putting other elements into another crystal's structure, with its cell estimated from like compounds, by learned potentials and a fit to DFT's volumes"}, "values": {"electron_mass_mₑ": 3.3, "electron_masses_by_direction_mₑ": {"along b": 2.2, "along c": 2.4, "normal to the bc plane": 36}, "electron_density_of_states_mass_mₑ": 3.8, "effective_density_of_conduction_states_at_300_K_per_cm3": 1.9e+20, "conduction_bottom_at": "zone-boundary point k = (0.5, 0, 0)", "distance_to_the_next_conduction_band_of_its_spin_eV": 0.09, "hole_mass_mₑ": 4.0, "hole_masses_by_direction_mₑ": {"along c": 2.3, "along b": 3.5, "normal to the bc plane": 46}, "hole_density_of_states_mass_mₑ": 5.1, "effective_density_of_valence_states_at_300_K_per_cm3": 2.9e+20, "valence_top_at": "Γ", "distance_to_the_next_valence_band_of_its_spin_eV": 0.0}, "ground_state": {"method": "r²SCAN+U", "program": "dft", "energy_above_hull_meV_per_atom": 0, "magnetic_order": "antiferromagnetic", "kind_of_order_is_decided_in_this_method": false}, "notes_on_the_results": {"notes": ["The conduction bottom may be gadolinium's empty 4f level, as it chiefly was in 13 of the 29 crystals with Gd and a gap over 4 eV whose edges we analysed. The electrons' masses then depend strongly on where that level falls, and in one repeat a second code's was nearly three times as heavy.", "The remaining notes are on the crystal's structure and ground state.", "The magnetic order is undecided, since the lowest states are too close to rank with confidence."], "on_the_method": {"known_error": "We have no test on magnets or on bands as narrow as its electrons' and holes', whose masses depend strongly on the functional and the U, and whose real carriers often hop as small polarons."}}, "run_times": {"this_property": ["r²SCAN+U single point with band energies, 5 runs (24 atoms, 96 k-points, spin-polarised): from 1.8 min (bands at 44 k-points) to 23 min (bands at 274 k-points) on 16 vCPUs, summing to 42 min.", "BoltzTraP2, band interpolation and Boltzmann transport (24 atoms, 28 bands, 472 irreducible k-points): 8 s on 4 vCPUs (AMD EPYC).", "Together these used 11 vCPU-hours."]}}